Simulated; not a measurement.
{"material": "amorphous SiO₂/largely crystalline HfO₂ with an oxide layer of 50% Tb and 50% Ti", "family": "dipole layers between amorphous silica and largely crystalline hafnia", "design": {"dopant": "Tb", "codopant": "Ti", "share": 50}, "added_cations_1e14_per_cm2": {"Tb": 3.63, "Ti": 3.63}, "method": "Learned potentials made this structure. NEP89 quenched the two films, and PET-MAD relaxed them, and then, with every mass set to 25 u, melted the middle of the stack at 5000 K, held it at 3200 K for 4.5 ps, cooled it to 1400 K in 9 ps and then to 100 K, and relaxed it. r²SCAN in our DFT code at 500 eV (PAW, Γ point, dipole correction) then relaxed it for up to 12 steps, towards 0.12 eV/Å. Atoms tagged 0 stayed where the potentials put them, and those tagged 2 moved as one body. The undoped stacks' and crystalline oxides' values were calculated beforehand in our DFT code, with the same PAW files. A threshold shift is the vacuum step of a blank, which is the same stack with a layer of HfO₂, less this stack's. The learned potential is poor for open 4f shells, so it melted Y in place of Tb, and only the DFT relaxation tells the two apart. There Tb is trivalent, with its 4f electrons held in the core, so their levels are left out of the gap.", "check_against_measurements": "This method missed its check: for six elements, differences between mean shifts were 0.32 V off, where 0.25 was allowed and predicting no change gives 0.44. That supports a large change's direction, and not its size. The other quantities are unchecked. No measured shift was compared for Tb. Measured with Ti alone, in other stacks: about +0.25 V for 1 nm of its oxide (Maeng et al., Applied Physics Letters 96, 082905, 2010).", "limits": "There is no silicon channel, gate metal or fixed charge, and the layer was put at the interface by hand. The potentials have no explicit long-range electrostatics. PET-MAD's energies favour large dipoles more than r²SCAN's do, so it probably exaggerates differences between layers. The slab's free faces can set its gap. The melt's height is fixed by an assumed volume for each oxide, which the added thickness mostly repeats.", "note": "This is one small glass. Its step scatters from glass to glass by 0.6 to 1.2 V, depending on the layer, so only the mean of many is a prediction. A state's shares are as our DFT code divides it among the atoms, and another division would give other shares.", "caution": "Some of these results are doubtful; see the notes after them.", "zero_of_the_shifts": "The blank only adds HfO₂ to HfO₂, which should shift nothing, yet its vacuum step lies 0.26 ± 0.05 V from that of the stack with no layer, for an unknown cause. So the zero of these shifts is unsure by about that much, and those from the blank were mostly more negative than the measured ones. This layer's mean shift is negative from the blank and positive from the stack with no layer, so the calculation doesn't show which way it moves a threshold.", "threshold_shift_of_all_cells_V": {"mean": -0.234, "standard_error": 0.068, "cells": 128, "mean_from_the_stack_with_no_layer": 0.031}, "r2SCAN": {"vacuum_step_hafnia_less_silica_eV": -1.35, "slab_gap_eV": 2.976, "highest_filled_state_shares": {"Si": 0.04, "O": 0.94, "Hf": 0.0, "Ti": 0.0, "Tb": 0.01}, "lowest_empty_state_shares": {"Si": 0.0, "O": 0.21, "Hf": 0.01, "Ti": 0.76, "Tb": 0.01}, "threshold_shift_V": -0.178, "largest_force_left_eV_per_angstrom": 0.101, "dopants": {"Tb": {"effective_coordination_number": 5.57, "oxygen_bond_angstrom": 2.312, "share_of_its_oxygens_on_Si": 0.48, "share_of_its_oxygens_on_Hf": 0.64}, "Ti": {"effective_coordination_number": 4.15, "oxygen_bond_angstrom": 1.833, "share_of_its_oxygens_on_Si": 0.43, "share_of_its_oxygens_on_Hf": 0.43}}, "Si_O_Si_bridges": 37, "oxygens_on_one_Si": 22, "O_O_bonds": 0}, "structure_from_the_learned_potentials": {"cell_angstrom": [10.5, 10.5, 29.0], "elements": "Si O O O O O O O O O Si O Si O O Si Si Si O O O O Si O O O O O Si O O Si O O O Si Si O O O O O O O O Si O Si O O Si Si Si O Si Si Si Si O O Si O O Si O O O Si O O Si O O O Hf Hf Hf O O Hf Hf O O O O Hf O O O Hf O O Hf O O O Hf O O Hf Hf Hf O Hf O O O O Hf O Hf O O O Hf Hf O O O O Hf O Hf O Hf O O O O Hf O O O O O O O Hf O O O O Hf Hf O Ti O O O O O O O O Tb O Tb O Tb Tb Ti Ti O O O Ti", "tags": "1011111110001011000010010010010011111100010010001011111110001100110001112112111111112222111212121212212112212222211121222121221212221121112112221111111111111111111111", "positions_angstrom": [[6.728, 2.983, 12.558], [1.604, 3.578, 8.59], [8.997, 1.552, 9.705], [0.507, 2.848, 10.839], [6.007, 4.318, 13.283], [8.327, 9.579, 9.72], [6.676, 9.854, 12.878], [5.846, 4.984, 10.459], [5.294, 9.24, 10.61], [5.848, 6.997, 8.953], [1.526, 3.075, 7.057], [8.261, 9.441, 5.326], [7.43, 1.12, 15.046], [1.726, 1.472, 6.992], [7.95, 3.666, 11.824], [9.101, 8.313, 10.37], [8.939, 3.014, 5.972], [4.393, 4.19, 6.999], [9.164, 0.213, 7.449], [5.529, 4.785, 5.941], [3.904, 0.919, 10.219], [5.599, 0.946, 6.155], [9.341, 0.075, 5.831], [8.875, 8.049, 11.962], [7.541, 5.536, 7.51], [2.897, 3.779, 6.394], [5.508, 2.283, 11.751], [0.413, 10.182, 5.57], [8.28, 0.438, 8.77], [1.854, 7.268, 12.528], [4.138, 5.215, 8.232], [7.196, 8.347, 5.958], [1.492, 5.243, 10.749], [6.191, 7.49, 12.491], [0.788, 0.377, 9.999], [10.254, 1.424, 10.739], [1.258, 9.448, 9.429], [10.378, 2.335, 17.742], [1.435, 9.415, 7.81], [3.192, 10.084, 5.921], [8.231, 4.339, 5.269], [9.913, 0.974, 12.232], [5.116, 2.912, 7.695], [6.744, 0.899, 8.484], [8.378, 6.908, 9.764], [7.1, 5.345, 5.951], [7.702, 2.66, 6.996], [7.386, 6.855, 8.454], [2.748, 9.112, 9.964], [7.171, 6.848, 5.27], [1.682, 3.721, 10.201], [4.849, 5.856, 9.575], [3.963, 2.006, 11.38], [7.223, 2.013, 13.742], [4.138, 9.921, 9.712], [6.379, 6.694, 15.482], [5.537, 8.939, 12.182], [1.708, 10.411, 6.553], [7.702, 8.119, 7.488], [9.097, 1.572, 5.18], [1.153, 2.887, 16.821], [6.579, 8.358, 15.517], [4.488, 10.1, 8.15], [6.295, 1.896, 7.293], [0.16, 8.343, 9.922], [3.234, 1.413, 12.742], [5.653, 8.899, 5.976], [4.717, 10.113, 6.541], [10.487, 3.394, 6.483], [3.14, 3.257, 10.776], [2.568, 6.104, 11.62], [3.713, 6.541, 10.544], [4.67, 5.937, 23.819], [1.343, 9.85, 13.798], [7.906, 8.504, 13.717], [6.109, 9.44, 22.293], [0.668, 0.807, 19.107], [6.115, 5.967, 19.95], [3.725, 2.864, 19.716], [6.098, 9.561, 17.123], [0.708, 7.618, 19.364], [2.668, 7.965, 18.768], [6.038, 2.181, 20.147], [1.038, 5.824, 20.146], [2.229, 5.939, 23.768], [0.859, 2.439, 22.287], [9.921, 9.438, 23.819], [4.994, 0.69, 22.002], [3.825, 5.467, 18.902], [8.306, 2.153, 18.111], [5.309, 9.459, 20.177], [10.243, 7.689, 22.005], [4.851, 7.578, 19.345], [4.996, 7.688, 22.006], [4.538, 8.24, 17.412], [10.245, 4.19, 22.003], [2.758, 9.692, 17.331], [2.229, 2.439, 23.761], [3.922, 3.416, 15.088], [8.775, 4.187, 23.396], [6.112, 2.438, 22.298], [7.815, 6.084, 18.445], [9.921, 5.938, 23.819], [2.176, 4.17, 19.601], [0.847, 10.12, 17.447], [4.995, 4.187, 22.005], [2.27, 0.686, 21.806], [9.195, 1.006, 19.499], [0.86, 5.94, 22.293], [2.229, 9.442, 23.766], [3.522, 4.186, 23.394], [7.48, 2.441, 23.775], [7.523, 4.184, 21.812], [8.432, 10.343, 14.717], [5.493, 3.946, 19.281], [4.319, 1.967, 16.39], [7.522, 0.694, 21.812], [2.614, 0.092, 19.277], [7.522, 7.688, 21.811], [4.67, 9.438, 23.817], [3.523, 0.687, 23.391], [6.777, 8.117, 18.563], [6.109, 5.937, 22.295], [1.621, 4.326, 17.529], [3.524, 7.687, 23.395], [7.479, 9.442, 23.766], [8.29, 1.997, 16.104], [2.272, 4.19, 21.807], [0.254, 9.459, 20.136], [8.774, 7.688, 23.395], [9.923, 2.437, 23.816], [10.243, 0.688, 22.001], [9.078, 5.567, 16.956], [7.641, 4.012, 18.778], [4.67, 2.436, 23.82], [1.072, 2.559, 20.124], [9.174, 7.441, 19.155], [4.331, 0.847, 19.916], [7.48, 5.94, 23.768], [6.491, 6.051, 16.952], [3.418, 0.228, 15.512], [2.272, 7.688, 21.811], [0.86, 9.439, 22.291], [8.775, 0.688, 23.396], [0.706, 7.118, 17.398], [4.427, 4.755, 14.024], [2.464, 8.27, 15.634], [7.426, 0.195, 18.06], [6.004, 0.696, 15.699], [4.822, 6.238, 15.092], [1.26, 6.066, 15.093], [4.122, 9.161, 12.984], [5.46, 3.097, 17.516], [9.983, 7.922, 14.715], [10.347, 0.999, 14.259], [0.785, 2.672, 15.287], [2.814, 6.391, 16.866], [7.588, 6.466, 14.391], [7.334, 5.722, 11.765], [8.303, 9.481, 19.755], [1.348, 7.882, 14.193], [3.093, 10.408, 13.743], [2.449, 1.949, 17.256], [3.242, 5.154, 12.773], [4.616, 0.36, 17.867], [10.228, 6.508, 15.996]]}, "structure_after_r2SCAN": {"cell_angstrom": [10.5, 10.5, 29.0], "elements": "Si O O O O O O O O O Si O Si O O Si Si Si O O O O Si O O O O O Si O O Si O O O Si Si O O O O O O O O Si O Si O O Si Si Si O Si Si Si Si O O Si O O Si O O O Si O O Si O O O Hf Hf Hf O O Hf Hf O O O O Hf O O O Hf O O Hf O O O Hf O O Hf Hf Hf O Hf O O O O Hf O Hf O O O Hf Hf O O O O Hf O Hf O Hf O O O O Hf O O O O O O O Hf O O O O Hf Hf O Ti O O O O O O O O Tb O Tb O Tb Tb Ti Ti O O O Ti", "tags": "1011111110001011000010010010010011111100010010001011111110001100110001112112111111112222111212121212212112212222211121222121221212221121112112221111111111111111111111", "positions_angstrom": [[6.783, 2.968, 12.334], [1.604, 3.578, 8.59], [8.993, 1.545, 9.717], [0.536, 2.817, 10.848], [6.062, 4.257, 13.139], [8.344, 9.562, 9.699], [6.762, 9.866, 12.727], [5.843, 5.007, 10.469], [5.316, 9.289, 10.531], [5.848, 6.997, 8.953], [1.526, 3.075, 7.057], [8.261, 9.441, 5.326], [7.44, 1.122, 14.812], [1.726, 1.472, 6.992], [8.021, 3.664, 11.646], [9.136, 8.293, 10.303], [8.939, 3.014, 5.972], [4.393, 4.19, 6.999], [9.164, 0.213, 7.449], [5.529, 4.785, 5.941], [3.814, 0.942, 10.136], [5.599, 0.946, 6.155], [9.341, 0.075, 5.831], [8.952, 7.999, 11.885], [7.541, 5.536, 7.51], [2.897, 3.779, 6.394], [5.57, 2.299, 11.496], [0.413, 10.182, 5.57], [8.28, 0.438, 8.77], [1.812, 7.351, 12.315], [4.138, 5.215, 8.232], [7.196, 8.347, 5.958], [1.445, 5.249, 10.694], [6.222, 7.504, 12.379], [0.755, 0.34, 10.03], [10.241, 1.412, 10.764], [1.259, 9.441, 9.422], [10.399, 2.434, 17.436], [1.435, 9.415, 7.81], [3.192, 10.084, 5.921], [8.231, 4.339, 5.269], [9.899, 0.978, 12.261], [5.116, 2.912, 7.695], [6.744, 0.899, 8.484], [8.411, 6.887, 9.72], [7.1, 5.345, 5.951], [7.702, 2.66, 6.996], [7.386, 6.855, 8.454], [2.741, 9.112, 9.978], [7.171, 6.848, 5.27], [1.673, 3.72, 10.189], [4.855, 5.854, 9.56], [4.001, 2.052, 11.254], [7.252, 1.952, 13.48], [4.11, 9.934, 9.69], [6.44, 6.659, 15.27], [5.596, 8.957, 12.082], [1.708, 10.411, 6.553], [7.702, 8.119, 7.488], [9.097, 1.572, 5.18], [1.182, 3.02, 16.557], [6.639, 8.318, 15.31], [4.488, 10.1, 8.15], [6.295, 1.896, 7.293], [0.184, 8.294, 9.846], [3.356, 1.488, 12.665], [5.653, 8.899, 5.976], [4.717, 10.113, 6.541], [10.487, 3.394, 6.483], [3.162, 3.321, 10.726], [2.538, 6.144, 11.497], [3.686, 6.574, 10.445], [4.737, 5.905, 23.477], [1.388, 9.878, 13.592], [7.967, 8.519, 13.592], [6.176, 9.408, 21.95], [0.745, 0.848, 18.709], [6.168, 5.957, 19.672], [3.81, 2.838, 19.472], [6.156, 9.581, 16.863], [0.776, 7.589, 19.1], [2.75, 7.905, 18.476], [6.122, 2.137, 19.817], [1.104, 5.776, 19.83], [2.296, 5.907, 23.426], [0.926, 2.408, 21.945], [9.988, 9.407, 23.476], [5.061, 0.658, 21.659], [3.898, 5.409, 18.587], [8.333, 2.178, 17.846], [5.336, 9.434, 19.852], [10.31, 7.658, 21.662], [4.913, 7.569, 19.038], [5.062, 7.656, 21.663], [4.607, 8.26, 17.11], [10.312, 4.158, 21.661], [2.818, 9.654, 17.046], [2.296, 2.408, 23.418], [3.9, 3.537, 14.962], [8.842, 4.156, 23.054], [6.179, 2.407, 21.955], [7.881, 6.087, 18.21], [9.988, 5.907, 23.476], [2.258, 4.146, 19.273], [0.931, 10.282, 16.966], [5.062, 4.156, 21.662], [2.337, 0.655, 21.463], [9.29, 1.016, 19.17], [0.927, 5.908, 21.95], [2.296, 9.411, 23.423], [3.589, 4.155, 23.051], [7.547, 2.41, 23.432], [7.59, 4.153, 21.47], [8.426, 10.31, 14.638], [5.571, 3.936, 19.003], [4.334, 2.015, 16.163], [7.589, 0.663, 21.47], [2.638, 0.059, 18.941], [7.588, 7.657, 21.469], [4.737, 9.406, 23.474], [3.59, 0.656, 23.048], [6.852, 8.116, 18.275], [6.176, 5.906, 21.952], [1.6, 4.474, 17.234], [3.591, 7.656, 23.052], [7.546, 9.411, 23.423], [8.322, 2.027, 15.834], [2.339, 4.159, 21.464], [0.342, 9.464, 19.768], [8.841, 7.657, 23.053], [9.99, 2.406, 23.474], [10.31, 0.657, 21.658], [9.138, 5.568, 16.728], [7.7, 4.026, 18.534], [4.737, 2.405, 23.477], [1.145, 2.543, 19.794], [9.252, 7.433, 18.896], [4.35, 0.833, 19.614], [7.547, 5.908, 23.425], [6.536, 6.014, 16.736], [3.395, 0.297, 15.334], [2.339, 7.657, 21.468], [0.926, 9.407, 21.949], [8.842, 0.657, 23.053], [0.764, 7.218, 17.123], [4.48, 4.775, 13.823], [2.528, 8.283, 15.37], [7.47, 0.219, 17.801], [6.001, 0.719, 15.446], [4.876, 6.256, 14.875], [1.267, 6.114, 14.832], [4.19, 9.177, 12.895], [5.572, 3.065, 17.249], [10.0, 7.998, 14.563], [10.406, 0.951, 14.308], [0.871, 2.761, 15.024], [2.89, 6.366, 16.558], [7.653, 6.413, 14.192], [7.445, 5.735, 11.712], [8.389, 9.502, 19.476], [1.353, 7.936, 13.981], [3.13, 10.439, 13.568], [2.49, 2.144, 17.095], [3.225, 5.25, 12.676], [4.647, 0.369, 17.592], [10.263, 6.544, 15.776]]}, "notes_on_the_results": {"known_limit": "Where our DFT code holds a lanthanide's 4f shell in the core, it uses pslibrary's PAW files with an added f projector. That projector was set by agreement with VASP, so a repeat in VASP isn't wholly independent. "}, "run_times": ["melt and quench of 2 cells with the learned potential PET-MAD, 64 runs (166 atoms): 2,041 to 7,983 s each on 4 vCPUs (AMD EPYC, Intel Xeon).", "r²SCAN relaxation in our DFT code, 128 runs (166 atoms): 125 to 1,268 s each on 16 vCPUs (AMD EPYC, Intel Xeon).", "HSE06 single point in our DFT code, 4 runs (166 atoms): 578 to 921 s each on 16 vCPUs (AMD EPYC, Intel Xeon)."]}